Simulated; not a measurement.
{"formula": "U2Co6Al19", "space_group": "C2/m", "property": "plasma frequency and Fermi velocity", "method": {"name": "r²SCAN", "program": "The DFT code and BoltzTraP2 26.3.1", "known_error": "In our tests on 28 metals, its plasma frequencies missed the measured ones by 13% in the median and were mostly too high, most of all in the magnets Fe and FeSn, at 1.7 and 2.6 times the measured."}, "notes": ["In reality an actinide's 5f bands are much changed by spin–orbit coupling and by correlation, which are left out, so these figures are only a rough guide wherever those bands reach the Fermi level.", "These are the figures of the magnetic order that is given, and can change much with that order.", "The remaining notes are on the crystal's structure and ground state.", "A partly filled 5f shell has several states in r²SCAN, and a calculation can end in one that is up to 0.1 eV per atom above the lowest, with another gap and another ranking of the magnetic orders. In our tests, r²SCAN's volumes for metals with moments on uranium ran from 4% too small to 7% too large.", "DFT can miss strong correlation in the 5f bands of uranium, so the real states at the Fermi level may be quite different.", "r²SCAN can give a metal moments that are too large, or that the real one lacks, and can choose the wrong order."], "caution": "Some of these results are doubtful; see the notes after them.", "structure": {"cell": {"a": 17.451, "b": 11.938, "c": 8.115, "beta": 103.97}, "sites": [["U", "4i", 0.2203, 0, 0.2258], ["U", "4i", 0.2207, 0, 0.7461], ["Co", "4i", 0.0603, 0, 0.4051], ["Co", "4i", 0.0617, 0, 0.9059], ["Co", "8j", 0.1157, 0.3016, 0.6704], ["Co", "8j", 0.1206, 0.3002, 0.1883], ["Al", "4g", 0, 0.331, 0], ["Al", "4i", 0.4119, 0, 0.814], ["Al", "4i", 0.4191, 0, 0.3617], ["Al", "8j", 0.027, 0.3256, 0.3633], ["Al", "8j", 0.0522, 0.1175, 0.155], ["Al", "8j", 0.0543, 0.1168, 0.6479], ["Al", "8j", 0.1378, 0.1744, 0.9445], ["Al", "8j", 0.1482, 0.1659, 0.4483], ["Al", "8j", 0.1641, 0.3871, 0.9521], ["Al", "8j", 0.1825, 0.3835, 0.4657], ["Al", "8j", 0.2478, 0.2506, 0.7626]], "relaxed_in": "r²SCAN", "starting_structure": "a measured one from the Crystallography Open Database"}, "values": {"plasma_frequency_eV": null, "rms_fermi_velocity_1e5_m_per_s": null, "resistivity_times_mean_free_path_1e-16_ohm_m2": null}, "ground_state": {"method": "r²SCAN", "program": "dft", "energy_above_hull_meV_per_atom": 0, "magnetic_order": "antiferromagnetic"}, "notes_on_the_results": {"notes": ["The sums over the Fermi surface are at 300 K, without spin–orbit coupling, averaged over magnetic domains. The plasma frequency is Drude's, unscreened. All electrons are taken to have one mean free path λ, which isn't calculated. Correlations that make electrons heavier are left out. The figures below failed a check, so they are only a guide, and aren't given as values.", "The plasma frequency is 2.14 eV at 2° from c, 0.91 along b and 0.81 at 2° from the normal to the bc plane, with a root mean square of 1.42. The root-mean-square velocity is 1.96 × 10⁵ m/s. On their own k-mesh, these sums have 0.31 states per eV and atom at the Fermi level.", "The resistivity times λ is 25.2 × 10⁻¹⁶ Ω m² at 2° from c, 107 along b and 128 at 2° from the normal to the bc plane, with a harmonic mean of 52.9.", "These figures aren't quite converged: between the two densest k-meshes that were used, the lowest, the middle and the highest plasma frequency differ by 0.04, 0.03 and 0.12 eV, and their root mean square by 5%.", "These figures fail our check of the slopes at some points, where the interpolated ones are about 9% too shallow.", "The remaining notes are on the crystal's structure and ground state.", "The ground state's moments on uranium are the spins alone, without the orbital moments that spin–orbit coupling brings. The real moments on uranium, and their order, may be quite different, and in many such metals they vanish."]}, "run_times": {"this_property": ["r²SCAN single point with band energies, 35 runs (108 atoms, 72 k-points, spin-polarised): from 7.5 min (bands at 28 k-points) to 15 min (bands at 108 k-points) on 16 vCPUs, summing to 7.0 h.", "BoltzTraP2, band interpolation and Boltzmann transport, 5 runs (108 atoms, 58 bands): from 3 s (28 irreducible k-points) to 19 s (1,474 irreducible k-points) on 4 vCPUs, summing to 36 s.", "Together these used 111 vCPU-hours."]}}